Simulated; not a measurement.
{"formula": "SrBPO5", "space_group": "P3_121", "property": "piezoelectric response", "method": {"name": "r²SCAN, from the Berry phases and stresses of strained cells, the Born charges and the vibrations at Γ, at 0 K", "program": "dft", "known_error": "In our tests of r²SCAN on three crystals like wurtzite, d₃₃ was 2 to 20% from the measured one, and a soft crystal's coefficients, or those whose electrons' and atoms' parts largely cancel, can be much further off."}, "notes": ["The coefficients are the independent ones of one domain, in Voigt's notation, with x along a and y in the plane of a and b. e is for a held strain, and d for a free crystal.", "The remaining notes are on the crystal's structure and ground state.", "The gap in r²SCAN is typically 20 to 30% too narrow, by our tests."], "structure": {"cell": {"a": 6.864, "c": 6.823}, "sites": [["Sr", "3a", 0.3936, 0, "1/3"], ["B", "3a", 0.9013, 0, "1/3"], ["P", "3b", 0.4048, 0, "5/6"], ["O", "3b", 0.9558, 0, "5/6"], ["O", "6c", 0.1382, 0.5869, 0.3118], ["O", "6c", 0.1499, 0.3373, 0.0387]], "relaxed_in": "r²SCAN", "starting_structure": "a measured one from the Crystallography Open Database"}, "values": {"largest_longitudinal_e_C_per_m2": 0.21, "largest_longitudinal_d_pC_per_N": 1.9, "largest_shear_d_pC_per_N": 4.0, "size_of_hydrostatic_d_pC_per_N": 0.0, "largest_longitudinal_g_mV_m_per_N": 27.6, "largest_thickness_coupling_k2_percent": 0.4, "largest_shear_thickness_coupling_k2_percent": 1.3, "largest_clamped_film_e31f_C_per_m2": 0.32, "largest_harvesting_figure_GPa": 1.5, "e_C_per_m2": {"e11": 0.21, "e14": -0.09}, "d_pC_per_N": {"d11": 1.9, "d14": -1.9}, "elastic_constants_GPa": {"C11": 178, "C12": 64.8, "C13": 40.4, "C33": 240, "C44": 50.3, "C14": 0.5}}, "ground_state": {"method": "r²SCAN", "program": "dft", "energy_above_hull_meV_per_atom": 0, "magnetic_order": "none"}, "notes_on_the_results": {"notes": ["The longitudinal e is largest in size along a, at +0.21 C/m². Of that, −0.11 comes from the electrons with the atoms held, and +0.32 from the atoms' shifts, to which the vibration at 126 cm⁻¹ (65% Sr and 30% O, by kinetic energy) gives +0.20.", "A plate's most nearly longitudinal thickness vibration has a coupling k² of up to 0.4%, with the plate's normal along a. Along it, the static permittivity with the cell held is 7.5, and the stiffness against stretching is 178 GPa. A shear thickness vibration's k² is up to 1.3%, with the normal along (x, y, z) = (0.00, −0.98, 0.20).", "In a film that its substrate holds in the plane, the transverse coefficient e₃₁,f, which is the charge on its faces for a stretch in the plane, is up to 0.32 C/m² in size, with the film's normal along a. The harvesting figure e₃₁,f²/ε is up to 1.5 GPa, with the normal along a, where the film's relative permittivity is 7.6.", "In size, the largest longitudinal d is 1.9 pC/N, along a. The largest voltage coefficient g of a plate with electrodes on its faces, which is d over the free crystal's permittivity, both along its normal, is 27.6 mV m/N, along a. The largest shear coefficient of any cut is 4.0 pC/N in size, with the field along (x, y, z) = (0.00, −0.97, 0.24), and the shear in a plane that contains the field. The crystal isn't polar, so an equal pressure on all sides gives no polarisation."]}, "run_times": {"this_property": ["r²SCAN DFPT Γ-point phonons, permittivity and Born charges with their ground state (24 atoms, 48 k-points): 7.3 min on 16 vCPUs (AMD EPYC).", "r²SCAN single point with Berry-phase polarisation, 5 runs (24 atoms, 4×4×4 k-mesh): 53 to 86 s each on 4 vCPUs (Intel Xeon), summing to 6.4 min.", "Together these used 2.4 vCPU-hours."]}}